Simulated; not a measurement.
{"formula": "ZnGeN2", "space_group": "Pna2_1", "property": "core-level shift in X-ray photoemission", "of": {"line": "Zn 2p", "reference": "zinc, in space group 194"}, "method": {"name": "r²SCAN without spin–orbit coupling, with a core electron taken out of one atom in a supercell of 64 atoms, and the valence electrons relaxed (ΔSCF). Our own script subtracts the reference crystal's result", "program": "VASP 6.6.1, with our DFT code and pydefect 0.10.1 for a charged supercell's images", "known_error": "In our tests on 31 lines of mostly covalent crystals with a gap and no oxygen or halogen, it missed the measured shifts by 0.3 eV on average, usually too high, and by about 0.9 in diamond, AlN and ZnS, while in ionic oxides most shifts were about 1 eV too high."}, "notes": ["The hole leaves the supercell charged. The screening part includes a correction of +0.42 eV for its periodic images, with the electrons' permittivity of 5.5 to 5.6 that our DFT code gives in r²SCAN.", "Counted from the valence band's top, as the known error's measurements of such crystals are too, a shift tells as much of that top as of the atom's charge. Counted from the Fermi level, as most spectra are, the line would lie higher by up to that top's real distance from the conduction band. The top is r²SCAN's, whose error differs between kinds of state, so a small shift between two crystals with unlike tops may be the functional's.", "A positive shift is a higher binding energy than the reference's. The initial-state part is from the level's depth in the ground state, and the screening part is positive where the hole is screened less well than in the reference. Satellites, vibrations and surfaces are left out.", "The level's depth is from the crystal's own cell, and the screening part from two runs of the supercell with the same settings, with the hole and without. There the hole's atom is a species of its own, and the others may have softer PAW files.", "The reference was calculated at its measured structure.", "The remaining notes are on the crystal's structure and ground state.", "The gap in r²SCAN is typically 20 to 30% too narrow, by our tests."], "structure": {"cell": {"a": 5.447, "b": 6.425, "c": 5.187}, "sites": [["Zn", "4a", 0.0837, 0.1245, 0], ["Ge", "4a", 0.0766, 0.6254, 0.0009], ["N", "4a", 0.0661, 0.61, 0.3596], ["N", "4a", 0.0979, 0.1403, 0.393]], "relaxed_in": "r²SCAN", "starting_structure": "a measured one from the Crystallography Open Database"}, "values": {"binding_energy_from_the_valence_band_top_eV": 1020.09, "binding_energy_shift_eV": -1.71, "initial_state_part_eV": -3.15, "screening_part_eV": 1.45, "counted_from": "the valence band's top", "reference_counted_from": "the Fermi level"}, "ground_state": {"method": "r²SCAN", "program": "our DFT code", "energy_above_hull_meV_per_atom": 0, "magnetic_order": "none"}, "run_times": {"this_property": ["Our DFT code, r²SCAN DFPT permittivity and Born charges with their ground state (16 atoms, 96 k-points, 800-point k-mesh for the field's response in a reduced basis): 3.5 min on 16 vCPUs (Intel Xeon).", "pydefect, image-charge correction: 1 s on 4 vCPUs (Intel Xeon).", "Its runs, timed or not, include those on its reference."]}}